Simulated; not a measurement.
{"formula": "Ge4Se3S", "space_group": "P-1", "property": "a dopant's or impurity's charge states, levels and formation energy", "of": {"defect": "Sn on Se's site", "site": ["Se", "2i", 0.3033, 0.2989, 0.3545]}, "series": ["Guests on Se's site in Ge4Se3S (P-1)", "Sn on Se's site in different crystals"], "results": {"r²SCAN+rVV10": {"method": {"name": "r²SCAN+rVV10 supercell at one k-point, searched from several starting structures in PBEsol, corrected for its size, and set against HSE06's band edges, with the energies of the states that are stable or nearly so from a larger supercell of 144 atoms at four k-points", "program": "VASP 6.6.1 for the supercells and the alignment of the band edges, and our DFT code for the host's permittivities, gap in HSE06 and competing phases, with our own scripts for the search, the relaxations and the size correction", "known_error": "As it's run here, against 16 measured levels of s and p elements on a site (12 in Si or Ge), this method was 0.09 eV off on average, or 7% of the gap (34% at worst), where guessing mid-gap is 31% off. That passed our mark. It gave no value for 2 more. The tests of the method as it's run here weren't blind: the calculation, and our rules for which values count, were refined after results on those cases had been seen, though nothing was fitted to them. Formation energies were checked only for 8 interstitial 3d metals in Si, and were 0.43 eV (16%) from measured ones on average, and mostly too low.", "formation_energies": "They are VASP's, all raised by 0.01 eV, which is our DFT code's difference from it on single points at a charge of 0, each with its own elements. That is because VASP's PAW files here are lighter."}, "values": {"host_band_gap_in_HSE06_eV": 1.46, "stable_charges": [4, 2, 0, -1, -2], "further_charges_may_be_stable": true, "transition_levels": [{"charges": "+4/+2", "above_valence_band_eV": 0.21, "below_conduction_band_eV": 1.24}, {"charges": "+2/0", "above_valence_band_eV": 0.27, "below_conduction_band_eV": 1.18}, {"charges": "0/-1", "above_valence_band_eV": 0.75, "below_conduction_band_eV": 0.71}, {"charges": "-1/-2", "above_valence_band_eV": 0.87, "below_conduction_band_eV": 0.59}], "formation_energy_with_fermi_level_at_valence_band_top_eV": {"+4": 1.19, "+3": 1.47, "+2": 1.61, "+1": 2.05, "0": 2.16, "-1": 2.9, "-2": 3.77}, "formation_energy_with_fermi_level_in_mid_gap_eV": 2.16, "growth_for_these_energies": {"favours_the_defect": "most", "chemical_potentials_from_elements_at_0_K_eV": {"Sn": -0.47, "Se": -0.48}, "in_equilibrium_with": ["the phases into which the crystal would decompose, in its place", "elemental Ge", "solid GeSe from Alexandria", "solid SnSe from the Materials Project"]}, "unpaired_electrons": {"+4": 0, "+2": 0, "0": 0, "-1": 1, "-2": 0}}, "bader_charges": {"method": "Bader's partition of r²SCAN+rVV10's density in our DFT code, on VASP's structures and spins, in units of e. They are usually much smaller than formal charges.", "by_the_cell's_charge": {"+4": {"guest": 0.78, "atom_that_it_replaces": -0.68, "nearest_neighbours": [{"element": "Ge", "count": 3, "mean_charge": 0.71, "in_the_perfect_crystal": 0.74}, {"element": "Se", "count": 1, "mean_charge": -0.66, "in_the_perfect_crystal": -0.68}, {"element": "S", "count": 1, "mean_charge": -0.85, "in_the_perfect_crystal": -0.86}]}, "+2": {"guest": 0.57, "atom_that_it_replaces": -0.68, "nearest_neighbours": [{"element": "Ge", "count": 3, "mean_charge": 0.56, "in_the_perfect_crystal": 0.72}, {"element": "Se", "count": 2, "mean_charge": -0.68, "in_the_perfect_crystal": -0.68}]}, "0": {"guest": 0.25, "atom_that_it_replaces": -0.68, "nearest_neighbours": [{"element": "Ge", "count": 5, "mean_charge": 0.53, "in_the_perfect_crystal": 0.73}]}, "−1": {"guest": 0.11, "atom_that_it_replaces": -0.68, "nearest_neighbours": [{"element": "Ge", "count": 5, "mean_charge": 0.5, "in_the_perfect_crystal": 0.73}]}, "−2": {"guest": 0.02, "atom_that_it_replaces": -0.68, "nearest_neighbours": [{"element": "Ge", "count": 6, "mean_charge": 0.49, "in_the_perfect_crystal": 0.73}]}}}, "second_code": {"method": "Our DFT code repeated the stable states in r²SCAN+rVV10 as single points on VASP's structures and spins, with its own PAW files and its own energies of the elements. It then searched each for a lower electronic state, with the spin free and the atoms held. The structures, the band edges, any change in a larger supercell and any hydrogen-like estimate are taken from the first calculation, so those aren't checked.", "levels_above_valence_band": {"(+4/+2)": {"VASP_eV": 0.21, "dft_eV": 0.22, "difference_as_percent_of_the_gap": 0.3}, "(+2/0)": {"VASP_eV": 0.27, "dft_eV": 0.27, "difference_as_percent_of_the_gap": 0.0}, "(0/−1)": {"VASP_eV": 0.75, "dft_eV": 0.76, "difference_as_percent_of_the_gap": 1.0}, "(−1/−2)": {"VASP_eV": 0.87, "dft_eV": 0.88, "difference_as_percent_of_the_gap": 0.7}}, "formation_energy_from_the_elements_in_mid_gap": {"VASP_eV": 2.16, "dft_eV": 2.17, "difference_as_percent": 0.5}, "search_by_charge": {"+4": "It found no state more than 0.05 eV lower.", "+2": "It found no state more than 0.05 eV lower.", "0": "It found no state more than 0.05 eV lower.", "−1": "It found no state more than 0.05 eV lower.", "−2": "It found no state more than 0.05 eV lower."}}, "g0w0": {"method": "Our DFT code ran G₀W₀ from r²SCAN, without spin–orbit coupling, on the host's own cell, with a k-mesh of 3×3×2, and on the defect's closed shells, with the supercell's 64 sites and one k-point. A closed shell's quasiparticle gives the level with the atoms held, and our own code corrects that for the cell's size, taking its charge as a point. VASP's energy of the relaxation that follows is added where an electron leaves, and subtracted where one arrives. A level that takes several electrons at once is the mean of its steps. These levels weren't converged in the cell's size or checked against measurements, and a d or f level can depend strongly on the functional from which G₀W₀ starts.", "host's_gap_eV": 1.6, "levels": {"(+4/+2)": {"r²SCAN+rVV10's_level_as_percent_of_HSE06's_gap": 15, "G₀W₀'s_level_above_its_valence_band_eV": 0.25, "as_percent_of_its_gap": 16, "steps": [{"from_charge": 4, "to_charge": 3, "G₀W₀'s_level_with_the_atoms_held_eV": 0.61, "r²SCAN+rVV10's_relaxation_energy_eV": 0.27, "change_in_a_larger_supercell_eV": 0.02}, {"from_charge": 2, "to_charge": 3, "G₀W₀'s_level_with_the_atoms_held_eV": -0.16, "r²SCAN+rVV10's_relaxation_energy_eV": 0.2, "change_in_a_larger_supercell_eV": 0.1}]}, "(0/−1)": {"r²SCAN+rVV10's_level_as_percent_of_HSE06's_gap": 51, "G₀W₀'s_level_above_its_valence_band_eV": 0.88, "as_percent_of_its_gap": 55, "steps": [{"from_charge": 0, "to_charge": -1, "G₀W₀'s_level_with_the_atoms_held_eV": 1.17, "r²SCAN+rVV10's_relaxation_energy_eV": 0.22}]}, "(−1/−2)": {"r²SCAN+rVV10's_level_as_percent_of_HSE06's_gap": 60, "G₀W₀'s_level_above_its_valence_band_eV": 0.99, "as_percent_of_its_gap": 62, "steps": [{"from_charge": -2, "to_charge": -1, "G₀W₀'s_level_with_the_atoms_held_eV": 0.71, "r²SCAN+rVV10's_relaxation_energy_eV": 0.22, "change_in_a_larger_supercell_eV": 0.05}]}}}}, "HSE06": {"method": {"name": "HSE06 supercell at one k-point, with the atoms relaxed from where r²SCAN+rVV10 left them after a search in PBEsol, and corrected for its size, with r²SCAN+rVV10's changes of energy in a larger supercell of 144 atoms at four k-points", "program": "Our DFT code, after the semilocal runs in VASP 6.6.1, with our own scripts for the search, the relaxations and the size correction", "known_error": "As it's run here, against 18 measured levels of s and p elements on a site (13 in Si or Ge), this method was 0.08 eV off on average, or 9% of the gap (36% at worst), and mostly too high, where guessing mid-gap is 32% off. That passed our mark. The tests of the method as it's run here weren't blind: the calculation, and our rules for which values count, were refined after results on those cases had been seen, though nothing was fitted to them."}, "values": {"host_band_gap_eV": 1.47, "stable_charges": [4, 2, 0, -1, -2], "further_charges_may_be_stable": true, "transition_levels": [{"charges": "+4/+2", "above_valence_band_eV": 0.31, "below_conduction_band_eV": 1.16}, {"charges": "+2/0", "above_valence_band_eV": 0.33, "below_conduction_band_eV": 1.14}, {"charges": "0/-1", "above_valence_band_eV": 0.82, "below_conduction_band_eV": 0.64}, {"charges": "-1/-2", "above_valence_band_eV": 0.93, "below_conduction_band_eV": 0.53}], "capture_of_a_carrier": {"check_of_the_relaxation_energy": {"method": "r²SCAN+rVV10 in VASP, on its own structures, corrected for each cell's size", "in_the_first_supercell_at_one_k_point_eV": 0.18, "in_144_atoms_with_four_k_points_eV": 0.19}, "charge_before": -1, "captures": "hole", "zero_phonon_line_eV": 0.82, "relaxation_energy_eV": 0.2, "mean_phonon_energy_meV": 17, "huang_rhys_factor": 12.2, "classical_barrier_to_nonradiative_capture_eV": 0.47, "emission_peak_if_radiative_eV": 0.62, "emission_width_at_300_K_eV": 0.25}}}, "DD-RSH-CAM": {"method": {"name": "DD-RSH-CAM supercell at one k-point, with the atoms relaxed from where r²SCAN+rVV10 left them after a search in PBEsol, and corrected for its size, with r²SCAN+rVV10's changes of energy in a larger supercell of 144 atoms at four k-points", "program": "Our DFT code, after the semilocal runs in VASP 6.6.1, with our own scripts for the search, the relaxations and the size correction", "known_error": "As it's run here, against 16 measured levels of s and p elements on a site (13 in Si or Ge), this method was 0.10 eV off on average, or 10% of the gap (42% at worst), and mostly too high, where guessing mid-gap is 31% off. That passed our mark. It gave no value for 2 more. The tests of the method as it's run here weren't blind: the calculation, and our rules for which values count, were refined after results on those cases had been seen, though nothing was fitted to them."}, "values": {"host_band_gap_eV": 1.41, "stable_charges": [4, 2, 0, -1, -2], "further_charges_may_be_stable": true, "transition_levels": [{"charges": "+4/+2", "above_valence_band_eV": 0.3, "below_conduction_band_eV": 1.12}, {"charges": "+2/0", "above_valence_band_eV": 0.34, "below_conduction_band_eV": 1.07}, {"charges": "0/-1", "above_valence_band_eV": 0.82, "below_conduction_band_eV": 0.59}, {"charges": "-1/-2", "above_valence_band_eV": 0.94, "below_conduction_band_eV": 0.47}], "capture_of_a_carrier": {"check_of_the_relaxation_energy": {"method": "r²SCAN+rVV10 in VASP, on its own structures, corrected for each cell's size", "in_the_first_supercell_at_one_k_point_eV": 0.18, "in_144_atoms_with_four_k_points_eV": 0.19}, "charge_before": -1, "captures": "hole", "zero_phonon_line_eV": 0.82, "relaxation_energy_eV": 0.19, "mean_phonon_energy_meV": 16, "huang_rhys_factor": 11.7, "classical_barrier_to_nonradiative_capture_eV": 0.52, "emission_peak_if_radiative_eV": 0.63, "emission_width_at_300_K_eV": 0.24}}}}, "formation_energy_from_the_elements_in_mid_gap": {"about": "The guest comes from its element at 0 K, and any atom that it replaces returns to its own, so no compound limits their chemical potentials. The Fermi level is in the middle of HSE06's gap, and each method has its own lowest charge there. The elements have r²SCAN's structures and magnetic orders in each method, but for weak moments and moves worth under 0.05 eV, and any change that r²SCAN found in a larger supercell is added in each. Unless it's noted otherwise, the r²SCAN and rev-vdW-DF2 values are VASP's, shifted by our DFT code's difference from it on single points in r²SCAN. The HSE06 value comes from the same code and supercells as its levels, with no dispersion forces. The rev-vdW-DF2 value comes from single points in VASP on r²SCAN's structures and spins, at each charge within 0.5 eV of the lowest in r²SCAN. HSE06's and rev-vdW-DF2's formation energies haven't been checked against measurements.", "r²SCAN+rVV10": {"program": "VASP, shifted towards our DFT code", "charge": 0, "energy_eV": 2.17}, "HSE06": {"program": "our DFT code", "charge": 0, "energy_eV": 2.23, "by_charge_with_fermi_level_at_valence_band_top_eV": {"+4": 0.96, "+2": 1.57, "0": 2.23, "−1": 3.05, "−2": 3.99}}, "rev-vdW-DF2": {"program": "VASP, shifted towards our DFT code", "charge": 0, "energy_eV": 2.0}, "agreement": {"on_the_sign": "they agree", "spread_eV": 0.23, "spread_as_percent_of_the_mean_size": 11}}, "explaining_quantities": {"about": "These are for the first supercell, and the charges that came out stable, except those whose energy is only an estimate. Each functional relaxes from the last one's structure, and stops once it's predicted to gain under 8 meV more (16 in r²SCAN, after its first step), so distances may be a few hundredths of an Å off its own minimum, or still the last one's. One k-point can split bonds that should be equal, by as much as 6% for a soft centre in a narrow gap, and so a splitting of that size doesn't show a real distortion. A guest's move off its site may be false too. Orbitals are Kohn–Sham ones at the supercell's one k-point, which misses the band edges, and count from that functional's own valence-band top with no correction for the cell's charge, so they aren't transition levels. The nearest atoms needn't all be bonded.", "host_band_edges_on_r²SCAN+rVV10's_structure_with_the_mean_potentials_aligned": {"r²SCAN+rVV10": {"valence_band_top_eV": 0.0, "conduction_band_bottom_eV": 1.1}, "HSE06": {"valence_band_top_eV": -0.16, "conduction_band_bottom_eV": 1.3}}, "host_static_permittivity_in_r²SCAN_principal_values": [17.0, 17.6, 21.9], "r²SCAN+rVV10": {"moments_and_shares": "within VASP's atomic spheres", "nearest_atoms_of_the_replaced_atom_Å": {"Ge": [2.56, 2.57, 2.57]}, "by_charge": {"+4": {"nearest_atoms_Å": {"Ge": [2.71, 2.83, 2.87], "S": [2.81], "Se": [2.89]}, "guest_off_its_site_Å": 1.72, "largest_move_of_a_host_atom_Å": 0.73, "the_cell's_moment_μB": 0, "highest_filled_orbital": {"eV": -0.18, "percent_on_the_guest": 2}, "lowest_empty_orbital": {"eV": 0.83, "percent_on_the_guest": 12}}, "+2": {"nearest_atoms_Å": {"Ge": [2.68, 2.84, 3.14], "Se": [2.8, 2.81]}, "guest_off_its_site_Å": 0.7, "largest_move_of_a_host_atom_Å": 1.01, "the_cell's_moment_μB": 0, "highest_filled_orbital": {"eV": 0.06, "percent_on_the_guest": 14}, "lowest_empty_orbital": {"eV": 1.05, "percent_on_the_guest": 17}}, "0": {"nearest_atoms_Å": {"Ge": [2.69, 2.7, 2.72, 3.17, 3.18]}, "guest_off_its_site_Å": 0.19, "largest_move_of_a_host_atom_Å": 0.36, "the_cell's_moment_μB": 0, "highest_filled_orbital": {"percent_on_the_guest": 15}, "lowest_empty_orbital": {"eV": 0.78, "percent_on_the_guest": 24}}, "-1": {"nearest_atoms_Å": {"Ge": [2.68, 2.69, 2.71, 3.07, 3.1]}, "guest_off_its_site_Å": 0.14, "largest_move_of_a_host_atom_Å": 0.27, "the_cell's_moment_μB": 1, "moment_on_the_guest_μB": 0.17, "highest_filled_orbital": {"eV": 0.46, "percent_on_the_guest": 22}, "lowest_empty_orbital": {"eV": 0.82, "percent_on_the_guest": 22}}, "-2": {"nearest_atoms_Å": {"Ge": [2.68, 2.68, 2.71, 2.75, 3.18, 3.22]}, "guest_off_its_site_Å": 0.11, "largest_move_of_a_host_atom_Å": 0.53, "the_cell's_moment_μB": 0, "highest_filled_orbital": {"eV": 0.28, "percent_on_the_guest": 16}, "lowest_empty_orbital": {"eV": 1.22, "percent_on_the_guest": 1}}}}, "HSE06": {"moments_and_shares": "Hirshfeld's and Voronoi's, in our DFT code", "nearest_atoms_of_the_replaced_atom_Å": {"Ge": [2.56, 2.56, 2.57]}, "by_charge": {"+4": {"nearest_atoms_Å": {"Ge": [2.71, 2.87, 2.9], "S": [2.81], "Se": [2.87]}, "guest_off_its_site_Å": 1.76, "largest_move_of_a_host_atom_Å": 0.75, "the_cell's_moment_μB": 0, "highest_filled_orbital": {"eV": -0.17, "percent_on_the_guest": 3}, "lowest_empty_orbital": {"eV": 1.22, "percent_on_the_guest": 10}}, "+2": {"nearest_atoms_Å": {"Ge": [2.67, 2.84, 3.15], "Se": [2.78, 2.79]}, "guest_off_its_site_Å": 0.7, "largest_move_of_a_host_atom_Å": 1.0, "the_cell's_moment_μB": 0, "highest_filled_orbital": {"eV": 0.11, "percent_on_the_guest": 13}, "lowest_empty_orbital": {"eV": 1.44, "percent_on_the_guest": 13}}, "0": {"nearest_atoms_Å": {"Ge": [2.69, 2.69, 2.72, 3.2, 3.22]}, "guest_off_its_site_Å": 0.17, "largest_move_of_a_host_atom_Å": 0.36, "the_cell's_moment_μB": 0, "highest_filled_orbital": {"eV": 0.1, "percent_on_the_guest": 13}, "lowest_empty_orbital": {"eV": 1.14, "percent_on_the_guest": 23}}, "-1": {"nearest_atoms_Å": {"Ge": [2.69, 2.69, 2.71, 3.1, 3.13]}, "guest_off_its_site_Å": 0.13, "largest_move_of_a_host_atom_Å": 0.26, "the_cell's_moment_μB": 1, "moment_on_the_guest_μB": 0.26, "highest_filled_orbital": {"eV": 0.55, "percent_on_the_guest": 20}, "lowest_empty_orbital": {"eV": 1.14, "percent_on_the_guest": 20}}, "-2": {"nearest_atoms_Å": {"Ge": [2.67, 2.68, 2.69, 2.78, 3.24, 3.27]}, "guest_off_its_site_Å": 0.07, "largest_move_of_a_host_atom_Å": 0.54, "the_cell's_moment_μB": 0, "highest_filled_orbital": {"eV": 0.34, "percent_on_the_guest": 14}, "lowest_empty_orbital": {"eV": 1.62, "percent_on_the_guest": 1}}}}, "DD-RSH-CAM": {"moments_and_shares": "Hirshfeld's and Voronoi's, in our DFT code", "nearest_atoms_of_the_replaced_atom_Å": {"Ge": [2.56, 2.57, 2.57]}, "by_charge": {"+4": {"nearest_atoms_Å": {"Ge": [2.7, 2.87, 2.9], "S": [2.82], "Se": [2.88]}, "guest_off_its_site_Å": 1.74, "largest_move_of_a_host_atom_Å": 0.74, "the_cell's_moment_μB": 0, "highest_filled_orbital": {"eV": -0.16, "percent_on_the_guest": 3}, "lowest_empty_orbital": {"eV": 1.21, "percent_on_the_guest": 10}}, "+2": {"nearest_atoms_Å": {"Ge": [2.69, 2.85, 3.15], "Se": [2.8, 2.81]}, "guest_off_its_site_Å": 0.69, "largest_move_of_a_host_atom_Å": 1.0, "the_cell's_moment_μB": 0, "highest_filled_orbital": {"eV": 0.11, "percent_on_the_guest": 13}, "lowest_empty_orbital": {"eV": 1.4, "percent_on_the_guest": 13}}, "0": {"nearest_atoms_Å": {"Ge": [2.7, 2.71, 2.74, 3.18, 3.2]}, "guest_off_its_site_Å": 0.17, "largest_move_of_a_host_atom_Å": 0.37, "the_cell's_moment_μB": 0, "highest_filled_orbital": {"eV": 0.11, "percent_on_the_guest": 14}, "lowest_empty_orbital": {"eV": 1.14, "percent_on_the_guest": 22}}, "-1": {"nearest_atoms_Å": {"Ge": [2.7, 2.7, 2.73, 3.09, 3.12, 3.36]}, "guest_off_its_site_Å": 0.14, "largest_move_of_a_host_atom_Å": 0.26, "the_cell's_moment_μB": 1, "moment_on_the_guest_μB": 0.24, "highest_filled_orbital": {"eV": 0.54, "percent_on_the_guest": 19}, "lowest_empty_orbital": {"eV": 1.13, "percent_on_the_guest": 19}}, "-2": {"nearest_atoms_Å": {"Ge": [2.69, 2.69, 2.71, 2.8, 3.23, 3.26]}, "guest_off_its_site_Å": 0.06, "largest_move_of_a_host_atom_Å": 0.52, "the_cell's_moment_μB": 0, "highest_filled_orbital": {"eV": 0.34, "percent_on_the_guest": 14}, "lowest_empty_orbital": {"eV": 1.57, "percent_on_the_guest": 1}}}}}, "structure": {"host": {"relaxed_in": "r²SCAN+rVV10", "relaxed_by": "our DFT code", "cell": {"a": 5.879, "b": 5.879, "c": 11.485, "alpha": 101.76, "beta": 102.22, "gamma": 100.71}, "sites": [["Ge", "2i", 0.1277, 0.246, 0.1248], ["Ge", "2i", 0.2418, 0.616, 0.6208], ["Ge", "2i", 0.2437, 0.8702, 0.3798], ["Ge", "2i", 0.3627, 0.2547, 0.8678], ["Se", "2i", 0.2075, 0.697, 0.1512], ["Se", "2i", 0.2975, 0.8064, 0.8498], ["Se", "2i", 0.3033, 0.2989, 0.3545], ["S", "2i", 0.1889, 0.2112, 0.6502]], "starting_structure": "an ordered model of a disordered alloy, made by putting other elements into a structure from the Materials Project or the Crystallography Open Database and relaxing it with the learned potential PET-OMat"}, "defect_in_r²SCAN+rVV10": {"supercell_vectors_Å": [[-11.759, 0.017, -0.021], [3.539, -2.952, -10.849], [-3.71, -11.548, 0.007]], "the_16_nearest_atoms_from_the_guest_by_charge_Å": {"+4": [["Ge", 1.58, -1.2, 1.85], ["S", -2.03, -0.58, 1.85], ["Ge", -0.65, -2.47, -1.23], ["Ge", 2.32, 1.16, -1.24], ["Se", 0.25, 2.21, 1.84], ["Ge", -2.3, 1.88, 1.64], ["S", 2.79, -2.23, -1.41], ["S", -2.99, -2.41, -1.39], ["S", 1.85, 3.45, -1.42], ["Se", -0.18, -2.18, -3.65], ["Se", 2.09, 0.63, -3.66], ["Se", 0.93, -0.67, 4.14], ["S", 3.81, -0.68, 1.9], ["Se", 1.5, -3.63, 1.89], ["Ge", 3.69, 1.76, 1.56], ["Ge", -1.07, -3.98, 1.57]], "+2": [["Ge", 1.95, 0.73, 1.69], ["Se", 2.24, -0.25, -1.67], ["Se", -0.85, 2.34, -1.3], ["Ge", -0.48, -2.74, 0.56], ["Ge", -1.3, 0.22, -2.85], ["S", 2.1, 2.9, 0.68], ["Se", 0.11, -3.19, -1.87], ["Ge", 1.63, 2.92, -1.72], ["Ge", -1.68, 3.2, 1.17], ["Ge", -3.84, 0.3, 0.76], ["Ge", -1.86, 0.9, 3.39], ["Se", -3.54, -0.24, -1.8], ["Se", 0.65, 1.42, 3.78], ["S", -2.79, -3.11, 0.37], ["Ge", 1.77, -1.88, 3.38], ["Ge", 2.61, -2.75, -1.95]], "0": [["Ge", -0.12, -2.59, 0.7], ["Ge", 2.54, 0.57, 0.7], ["Ge", -0.54, 0.4, -2.64], ["Ge", -0.93, 3.02, 0.2], ["Ge", -3.15, 0.34, 0.22], ["Se", 0.6, -2.87, -1.82], ["Se", 2.98, -0.05, -1.83], ["Ge", -1.39, 1.09, 3.16], ["Se", -0.49, 2.91, -2.25], ["Se", -2.99, -0.08, -2.25], ["S", 2.49, 2.93, 0.15], ["S", -2.43, -2.98, 0.12], ["Se", 1.15, 1.48, 3.39], ["S", -1.31, -1.33, 3.43], ["Ge", 2.23, -1.77, 3.04], ["S", -3.31, 2.73, 0.04]], "-1": [["Ge", -0.03, -2.63, 0.5], ["Ge", 2.6, 0.47, 0.51], ["Ge", -0.4, 0.28, -2.66], ["Ge", -0.85, 2.95, 0.16], ["Ge", -3.08, 0.26, 0.17], ["Ge", -1.32, 1.0, 2.94], ["Se", 0.63, -2.97, -2.0], ["Se", 3.05, -0.11, -2.01], ["Se", -0.4, 2.83, -2.33], ["Se", -2.9, -0.14, -2.34], ["Se", 1.21, 1.41, 3.26], ["S", -1.26, -1.41, 3.29], ["S", -2.37, -3.02, -0.02], ["S", 2.58, 2.85, 0.01], ["Ge", 2.28, -1.83, 2.89], ["S", -3.23, 2.66, -0.05]], "-2": [["Ge", -0.05, -2.66, 0.29], ["Ge", 2.63, 0.45, 0.28], ["Ge", -0.41, 0.28, -2.67], ["Ge", -1.21, 0.85, 2.32], ["Ge", -0.92, 3.04, 0.1], ["Ge", -3.2, 0.29, 0.09], ["Se", 1.2, 1.43, 3.12], ["S", -1.31, -1.49, 3.1], ["Se", -0.46, 2.85, -2.39], ["Se", 0.54, -2.99, -2.2], ["Se", 3.02, -0.07, -2.22], ["Se", -2.93, -0.1, -2.42], ["S", 2.54, 2.85, -0.13], ["S", -2.43, -2.98, -0.16], ["Ge", 2.17, -1.73, 2.82], ["S", -3.3, 2.7, -0.17]]}}}, "notes": {"on all the methods": ["Charges from +4 to −2 were calculated, in a supercell of 64 atoms whose images lie 11.8 Å apart. There, at one mean-value k-point, away from Γ, VASP relaxed 235 defect structures with PBEsol, and then, with r²SCAN+rVV10, the best at each charge that the defect held. A relaxation stops, often at its first step in the second functional, once it is predicted to gain under 4 meV more in the first or 8 meV in the second (16 after its first step), and that gain is counted. One that runs out of steps may have up to 50 meV left. The size correction (after Kumagai and Oba) uses a static permittivity of 17 to 22 by axis. Of the structures in PBEsol, 60 began from random distortions on the reported site, at charges of +4, +3, +2, +1, 0, −1 and −2. Where PBEsol left other forms near the best there, the lowest few were relaxed in r²SCAN+rVV10 too. Last, nine in PBEsol began from the best structure of a nearby charge. That stage found no clearly lower state that is counted. Since the first supercell's size can decide between close structures, one more of them, at a charge of +2, was relaxed in r²SCAN+rVV10 in a larger one too. No clearly lower state came of that. Each of three sites of Se had its own search through the charges. The numbers here are for the site Se3, on which the defect costs least in r²SCAN+rVV10, to within 0.05 eV, at a charge of 0.", "The levels on the other sites are only for information, and are from r²SCAN+rVV10's energies in the first supercell, counted from HSE06's valence-band top. On Se2 it costs 0.09 eV more in mid-gap, and has (+4/+3) at 0.04 eV; (+3/+2) at 0.09 eV; (+2/0) at 0.20 eV; (0/−2) at 0.78 eV. On Se1 it costs 0.08 eV more in mid-gap, and has (+3/+2) at 0.08 eV; (+2/+1) at 0.16 eV; (+1/0) at 0.29 eV; (0/−2) at 0.79 eV.", "The charge −1 is stable by only 0.06 eV, which is within this method's error, so it may not be stable at all.", "No charge more positive than +4 was calculated, though it may reach one, so a level may be missing, and the formation energy too high.", "Only the nearest neighbours are listed, so longer bonds may be left out.", "An element's sites are numbered in the order in which the structure lists them.", "Every value leaves out spin–orbit coupling, which in r²SCAN+rVV10 hardly changes the host's gap.", "The host was relaxed with its symmetry kept. On a coarser k-mesh that both codes took, VASP's gap with the supercell's PAW files differs from our DFT code's in HSE06 by −0.006 eV (−0.4%), and in DD-RSH-CAM by +0.026 eV (+1.8%).", "DD-RSH-CAM's share of exact exchange comes from the electronic permittivity in r²SCAN, and wasn't made self-consistent. Fitted to the screening in the random-phase approximation on r²SCAN's bands, its inverse range is 1.24 Å⁻¹.", "The search can still miss a lower structure. In 91 settled defects of a random sample, twelve further random starting structures at each charge that they held lowered the least energy at some Fermi level by over 0.1 eV in 11, in r²SCAN's first supercell. The median of those falls was 0.4 eV (17% of the gap), and the largest 1.9 eV. Counting unstable charges too, 27 of 424 states fell by over 0.1 eV. This record's values include no such further random structures.", "To scale any error here, 0.1 eV is 6.9% of this crystal's gap in HSE06. The tests and other runs of ours that the methods' notes cite mostly used earlier builds of the programs."], "on r²SCAN+rVV10": ["Aligned by the mean electrostatic potential, HSE06's valence-band top lies 0.16 eV below r²SCAN+rVV10's, and its conduction-band bottom 0.19 eV above r²SCAN+rVV10's, whose gap is 1.10 eV with the supercell's settings. Unless it is said below, a deep level stays put while those edges move, so its depth changes by that edge's shift.", "With r²SCAN+rVV10, VASP also relaxed the states that are stable or nearly so in a larger supercell, of 144 atoms whose images lie 15.6 Å apart, and corrected them likewise. That changed their energies by −0.01 eV at +4, +0.01 eV at +3, +0.11 eV at +2, +0.09 eV at +1, +0.10 eV at 0, +0.02 eV at −1 and +0.07 eV at −2. In that cell they and the perfect crystal were last relaxed with four k-points in place of one, which by itself changed their energies by up to 0.05 eV, except that a state with a trapped or a widely spread carrier kept one, and takes that change from a state without it. The results include those changes, while the structures and the relaxation that follows a capture are the first cell's. Any other charge takes the change of the nearest one that was repeated. Counting from the valence-band top, the first cell alone gave (+4/+2) at 0.15 eV; (+2/0) at 0.28 eV; (0/−2) at 0.82 eV.", "The level (+4/+2) takes more than one electron at once, but there the charge +3 lies 0.07 eV higher, so near that a negative U isn't shown. The level (+2/0) takes more than one electron at once (negative U), and there the charge +1 lies 0.17 eV higher.", "At a charge of −2, it has 6 Ge at 2.68 to 3.22 Å, where Se had 4 Ge at 2.55 to 3.39 Å. At a charge of −1, with one unpaired electron, it has 5 Ge at 2.68 to 3.10 Å, where Se had 3 Ge at 2.56 Å. At a charge of 0, it has 5 Ge at 2.69 to 3.18 Å, where Se had 3 Ge at 2.56 Å. At a charge of +2, it has 3 Ge at 2.68 to 3.14 Å and 2 Se at 2.81 Å, where Se had 3 Ge at 2.56 Å, and lies 0.7 Å off the site, and 2 Ge atoms have moved 0.9 to 1.0 Å off their sites. At a charge of +4, it has 3 Ge at 2.71 to 2.87 Å, 1 S at 2.81 Å and 1 Se at 2.89 Å, where Se had 3 Ge at 2.56 Å (of which 1 Ge is now 4.92 Å away), and lies 1.7 Å off the site, and 3 Ge atoms have moved 0.6 to 0.7 Å away from the defect's site.", "These energies put the crystal 31 meV per atom above its competing phases of other formulas, so it is taken as level with them, which narrows the chemical potentials' range or fixes them.", "At a charge of −1 the defect can capture a hole from the valence-band top, which frees 0.75 eV. The atoms then move, by 3.4 amu^½ Å in mass-weighted distance, and give 0.18 eV to phonons, so the emission peaks at 0.57 eV. Of that relaxation, 0.04 eV is the correction for the cell's size, mostly for the ions' polarisation beyond it. The motion and its forces are only those within the cell. By the forces that set off that motion, the phonons' mean energy is 17 meV, and so the Huang–Rhys factor is 10. That makes the band 0.13 eV wide at half its height in the cold, and 0.23 eV at 300 K. The two states' parabolas cross 0.45 eV up, which is the classical barrier to capture without light. Any error in HSE06's gap passes into these energies. Stiff modes rule the phonons' mean energy, so the Huang–Rhys factor is a lower bound. In our tests of an earlier version of this method in GaN, emission peaks were 0.15 to 0.9 eV too low, or 4 to 26% of its gap.", "That near the valence-band top, and at so high a charge, (+4/+2) and (+2/0) may not lie in the gap at all, given the error of the correction for the cell's size. No sure result came of the search for a distortion that traps a hole at a charge of −2, so a lower state at a charge of −1 may have been missed.", "The chemical potentials rest on energies at 0 K in r²SCAN+rVV10, by our DFT code, of the elements, the host and any competing phases, each relaxed within its symmetry and searched for lower magnetic states in small cells. Those phases were picked from lists of known and predicted crystals by earlier calculations and learned potentials' estimates, so one may have been missed. Unmeasured cells that seem to be only the host with a little of the guest weren't counted."], "on HSE06": ["Our DFT code then relaxed the perfect cell and seven of the defect's structures in HSE06, on the same lattice but without dispersion forces. The perfect cell's atoms moved by up to 0.02 Å, which gained 0.02 eV, and the defect's structures were given the same moves beforehand. The valence-band top and the gap of 1.47 eV are HSE06's by our DFT code for the crystal's own cell, whose atoms were relaxed likewise, but on a k-mesh and with its symmetry kept. That widened the gap by 0.01 eV.", "At each structure's end our DFT code searched for a lower electronic state, with the net spin free. The atoms were held in that search, so it can miss a state that is lower only once they have moved. For the states that count it found none more than 0.03 eV lower.", "With r²SCAN+rVV10, VASP also relaxed the states that are stable or nearly so in a larger supercell, of 144 atoms whose images lie 15.6 Å apart, and corrected them likewise. That changed their energies by −0.01 eV at +4, +0.01 eV at +3, +0.11 eV at +2, +0.09 eV at +1, +0.10 eV at 0, +0.02 eV at −1 and +0.07 eV at −2. In that cell they and the perfect crystal were last relaxed with four k-points in place of one, which by itself changed their energies by up to 0.05 eV, except that a state with a trapped or a widely spread carrier kept one, and takes that change from a state without it. HSE06 wasn't run in that cell, and its energies at those charges are given the same changes. Any other charge takes the change of the nearest one that was repeated.", "As the Fermi level rises through the gap, the defect's charge goes from +4 to +2, then 0, then −1, then −2. (+4/+2) lies 0.31 eV above the valence-band top and 1.16 eV below the conduction-band bottom. It takes more than one electron at once, but there the charge +3 lies 0.07 eV higher, so near that a negative U isn't shown. (+2/0) lies 0.33 eV above the valence-band top and 1.14 eV below the conduction-band bottom. It takes more than one electron at once, but there the charge +1 lies 0.07 eV higher, so near that a negative U isn't shown. (0/−1) lies 0.82 eV above the valence-band top and 0.64 eV below the conduction-band bottom. (−1/−2) lies 0.93 eV above the valence-band top and 0.53 eV below the conduction-band bottom.", "Counting from the valence-band top, the study from r²SCAN+rVV10's energies, in HSE06's gap of 1.46 eV on r²SCAN's structure, has (+4/+2) at 0.21 eV; (+2/0) at 0.27 eV; (0/−1) at 0.75 eV; (−1/−2) at 0.87 eV.", "At a charge of −2, it has 5 Ge at 2.67 to 3.24 Å, where Se had 4 Ge at 2.54 to 3.41 Å. At a charge of −1, with one unpaired electron and 37% of the atoms' spin on one Sn and one Ge, it has 5 Ge at 2.69 to 3.13 Å, where Se had 3 Ge at 2.54 to 2.57 Å. At a charge of 0, it has 5 Ge at 2.69 to 3.22 Å, where Se had 4 Ge at 2.54 to 3.40 Å. At a charge of +2, it has 3 Ge at 2.67 to 3.15 Å and 2 Se at 2.78 Å, where Se had 3 Ge at 2.54 to 2.57 Å, and lies 0.7 Å off the site, and 2 Ge atoms have moved 0.9 to 1.0 Å off their sites. At a charge of +4, it has 3 Ge at 2.71 to 2.90 Å, 1 S at 2.81 Å and 1 Se at 2.87 Å, where Se had 3 Ge at 2.54 to 2.57 Å (of which 1 Ge is now 4.96 Å away), and lies 1.8 Å off the site, and 3 Ge atoms have moved 0.6 to 0.7 Å away from the defect's site.", "The defect's own relaxation in HSE06 gained 0.03 eV at +4, 0.03 eV at +3, 0.04 eV at +2, 0.02 eV at +1, 0.02 eV at 0, 0.02 eV at −1 and 0.04 eV at −2.", "At a charge of −1 the defect can capture a hole from the valence-band top, which frees 0.82 eV. The atoms then move, by 3.6 amu^½ Å in mass-weighted distance, and give 0.20 eV to phonons, so the emission peaks at 0.62 eV. Of that relaxation, 0.05 eV is the correction for the cell's size, mostly for the ions' polarisation beyond it. The motion and its forces are only those within the cell. By the forces that set off that motion, the phonons' mean energy is 17 meV, and so the Huang–Rhys factor is 12. That makes the band 0.14 eV wide at half its height in the cold, and 0.25 eV at 300 K. The two states' parabolas cross 0.47 eV up, which is the classical barrier to capture without light. Any error in HSE06's gap passes into these energies. Stiff modes rule the phonons' mean energy, so the Huang–Rhys factor is a lower bound. This hybrid's light, as it's calculated here, wasn't checked against measurement.", "No sure result came of the search for a distortion that traps a hole at a charge of −2, so a lower state at a charge of −1 may have been missed."], "on DD-RSH-CAM": ["Our DFT code then relaxed the perfect cell and seven of the defect's structures in DD-RSH-CAM, on the same lattice but without dispersion forces. The perfect cell's atoms moved by up to 0.02 Å, which gained 0.01 eV, and the defect's structures were given the same moves beforehand. The valence-band top and the gap of 1.41 eV are DD-RSH-CAM's by our DFT code for the crystal's own cell, whose atoms were relaxed likewise, but on a k-mesh and with its symmetry kept. That hardly changed the gap. DD-RSH-CAM's share of exact exchange falls from 100% at short range to 8% at long range, which is the inverse of the crystal's electronic permittivity, and is half way between at 0.4 Å.", "At each structure's end our DFT code searched for a lower electronic state, with the net spin free. The atoms were held in that search, so it can miss a state that is lower only once they have moved. For the states that count it found none more than 0.03 eV lower.", "With r²SCAN+rVV10, VASP also relaxed the states that are stable or nearly so in a larger supercell, of 144 atoms whose images lie 15.6 Å apart, and corrected them likewise. That changed their energies by −0.01 eV at +4, +0.01 eV at +3, +0.11 eV at +2, +0.09 eV at +1, +0.10 eV at 0, +0.02 eV at −1 and +0.07 eV at −2. In that cell they and the perfect crystal were last relaxed with four k-points in place of one, which by itself changed their energies by up to 0.05 eV, except that a state with a trapped or a widely spread carrier kept one, and takes that change from a state without it. DD-RSH-CAM wasn't run in that cell, and its energies at those charges are given the same changes. Any other charge takes the change of the nearest one that was repeated.", "As the Fermi level rises through the gap, the defect's charge goes from +4 to +2, then 0, then −1, then −2. (+4/+2) lies 0.30 eV above the valence-band top and 1.12 eV below the conduction-band bottom. It takes more than one electron at once, but there the charge +3 lies 0.08 eV higher, so near that a negative U isn't shown. (+2/0) lies 0.34 eV above the valence-band top and 1.07 eV below the conduction-band bottom. It takes more than one electron at once, but there the charge +1 lies 0.05 eV higher, so near that a negative U isn't shown. (0/−1) lies 0.82 eV above the valence-band top and 0.59 eV below the conduction-band bottom. (−1/−2) lies 0.94 eV above the valence-band top and 0.47 eV below the conduction-band bottom.", "Counting from the valence-band top, the study from r²SCAN+rVV10's energies, in HSE06's gap of 1.5 eV, has (+4/+2) at 0.21 eV; (+2/0) at 0.27 eV; (0/−1) at 0.75 eV; (−1/−2) at 0.87 eV. That puts (+4/+2) 1.24 eV, (+2/0) 1.18 eV, (0/−1) 0.71 eV and (−1/−2) 0.59 eV below HSE06's conduction-band bottom.", "At a charge of −2, it has 6 Ge at 2.69 to 3.26 Å, where Se had 5 Ge at 2.55 to 3.40 Å. At a charge of −1, with one unpaired electron and 35% of the atoms' spin on one Sn and one Ge, it has 5 Ge at 2.70 to 3.12 Å, where Se had 3 Ge at 2.56 Å. At a charge of 0, it has 5 Ge at 2.70 to 3.20 Å, where Se had 4 Ge at 2.55 to 3.39 Å. At a charge of +2, it has 3 Ge at 2.69 to 3.15 Å and 2 Se at 2.80 Å, where Se had 3 Ge at 2.56 Å, and lies 0.7 Å off the site, and 2 Ge atoms have moved 0.9 to 1.0 Å off their sites. At a charge of +4, it has 3 Ge at 2.70 to 2.90 Å, 1 S at 2.82 Å and 1 Se at 2.88 Å, where Se had 3 Ge at 2.56 Å (of which 1 Ge is now 4.95 Å away), and lies 1.7 Å off the site, and 3 Ge atoms have moved 0.6 to 0.7 Å away from the defect's site.", "The defect's own relaxation in DD-RSH-CAM gained 0.02 eV at +4, 0.02 eV at +3, 0.03 eV at +2, 0.02 eV at +1, 0.02 eV at 0, 0.02 eV at −1 and 0.04 eV at −2.", "At a charge of −1 the defect can capture a hole from the valence-band top, which frees 0.82 eV. The atoms then move, by 3.6 amu^½ Å in mass-weighted distance, and give 0.19 eV to phonons, so the emission peaks at 0.63 eV. Of that relaxation, 0.04 eV is the correction for the cell's size, mostly for the ions' polarisation beyond it. The motion and its forces are only those within the cell. By the forces that set off that motion, the phonons' mean energy is 16 meV, and so the Huang–Rhys factor is 12. That makes the band 0.13 eV wide at half its height in the cold, and 0.24 eV at 300 K. The two states' parabolas cross 0.52 eV up, which is the classical barrier to capture without light. Any error in DD-RSH-CAM's gap passes into these energies. Stiff modes rule the phonons' mean energy, so the Huang–Rhys factor is a lower bound. This hybrid's light, as it's calculated here, wasn't checked against measurement.", "That near the valence-band top, and at so high a charge, (+4/+2) may not lie in the gap at all, given the error of the correction for the cell's size. No sure result came of the search for a distortion that traps a hole at a charge of −2, so a lower state at a charge of −1 may have been missed."]}, "run_times": ["HSE06 single point, with a search for lower states, in our DFT code, 2 runs (64 atoms): 163 to 206 s each on 8 vCPUs (AMD EPYC, Intel Xeon).", "HSE06 relaxation, with a search for lower states, in our DFT code, 8 runs (64 atoms): 131 to 2,513 s each on 8 vCPUs (AMD EPYC, Intel Xeon).", "HSE06 band edges of the host in our DFT code (16 atoms): 18 s on 16 vCPUs (AMD EPYC).", "HSE06 relaxation of the host's own cell in our DFT code (16 atoms): 236 s on 8 vCPUs (Intel Xeon).", "HSE06 band edges of the host in our DFT code (16 atoms): 35 s on 8 vCPUs (AMD EPYC).", "DD-RSH-CAM single point, with a search for lower states, in our DFT code, 2 runs (64 atoms): 254 to 311 s each on 8 vCPUs (AMD EPYC, Intel Xeon).", "DD-RSH-CAM relaxation, with a search for lower states, in our DFT code, 8 runs (64 atoms): 286 to 2,546 s each on 8 vCPUs (AMD EPYC, Intel Xeon).", "DD-RSH-CAM band edges of the host in our DFT code (16 atoms): 32 s on 16 vCPUs (AMD EPYC).", "DD-RSH-CAM relaxation of the host's own cell in our DFT code (16 atoms): 495 s on 8 vCPUs (Intel Xeon).", "DD-RSH-CAM band edges of the host in our DFT code (16 atoms): 177 s on 8 vCPUs (Intel Xeon).", "HSE06 single point of a reference in our DFT code, 2 runs (2 to 3 atoms): 12 to 17 s each on 8 vCPUs (AMD EPYC).", "r²SCAN+rVV10 single point, with a search for lower states, in our DFT code, 6 runs (64 atoms): 73 to 227 s each on 8 vCPUs (AMD EPYC, Intel Xeon).", "r²SCAN+rVV10 single point of a reference in our DFT code, 2 runs (2 to 3 atoms): 3 to 5 s each on 8 vCPUs (AMD EPYC, Intel Xeon).", "G₀W₀ of the host in our DFT code (16 atoms): 109 s on 16 vCPUs (Intel Xeon).", "G₀W₀ of a doped supercell in our DFT code, 4 runs (64 atoms): 103 to 112 s each on 16 vCPUs (Intel Xeon)."]}